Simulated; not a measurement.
{"formula": "Ni3S4", "space_group": "Fd-3m", "property": "band gap", "method": {"name": "HSE06, without phonons or spin–orbit coupling", "program": "dft"}, "notes": ["HSE06 exaggerates a metal's splitting of the spins, and can make a half-metal of one that really has no such gap, or no moments.", "The calculation keeps the crystal's symmetry, so it could miss a gap that needs orbitals or charges to order, or atoms to pair.", "The remaining notes are on the crystal's structure and ground state.", "Without a U, r²SCAN can turn an insulating sulfide or selenide with moments into a metal, as r²SCAN did GaV₄S₈ in our tests, though most such metals had no gap in HSE06 either."], "caution": "Some of these results are doubtful; see the notes after them.", "values": {"band_gap_eV": 0.0, "gap_of_one_spin_eV": 1.64, "sizes_of_the_largest_moments_within_atomic_spheres_μB": {"Ni": 1.31, "S": 0.13}}, "structure": {"origin_choice": 2, "cell": {"a": 9.419}, "sites": [["Ni", "8a", 0.125, 0.125, 0.125], ["Ni", "16d", 0.5, 0.5, 0.5], ["S", "32e", 0.2582, 0.2582, 0.2582]], "relaxed_in": "r²SCAN", "starting_structure": "a measured one from the Crystallography Open Database"}, "ground_state": {"method": "r²SCAN", "program": "dft", "energy_above_hull_meV_per_atom": 0, "band_gap_eV": 0.0, "magnetic_order": "ferrimagnetic"}, "notes_on_the_results": {"notes": ["It is a half-metal in HSE06: the minority spin has a gap of 1.64 eV, with the Fermi level about 0.2 eV above the gap's lower edge.", "The moments change markedly in HSE06: one on Ni is 1.31 μB, against 0.47 μB in r²SCAN.", "In r²SCAN it isn't a half-metal.", "The remaining notes are on the crystal's structure and ground state.", "DFT often gives a metal weak moments that the real one lacks, so this one's may not be real."], "on_the_method": {"known_error": "In our tests HSE06 and r²SCAN disagreed on which magnets are half-metals, as on Co₂MnSi and Co₂FeSi, and we have no test of one spin's gap against measurement."}}, "run_times": {"this_property": ["HSE06 single point with band energies, 2 runs (14 atoms, 4×4×4 k-mesh, bands at 3 k-points, spin-polarised): 2.2 to 10 min each on 16 vCPUs (AMD EPYC).", "PBEsol+U single point, 8 runs (14 atoms, 16 k-points, spin-polarised): 3 s to 1.7 min each on 4 vCPUs (AMD EPYC), summing to 4.0 min.", "PBEsol+U search for the lowest filling of the orbitals (14 atoms, 16 k-points, spin-polarised, light settings): 3 s on 4 vCPUs (AMD EPYC).", "Together these used 3.6 vCPU-hours."]}}